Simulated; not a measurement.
{"formula": "CaMgS2", "space_group": "R-3m", "property": "refractive index and optical absorption", "method": {"name": "r²SCAN by independent particles, moved to HSE06's gap, without excitons, local fields, phonons or spin–orbit coupling", "program": "dft", "known_error": "In our tests on 54 crystals with direct gaps over 1.2 eV, it missed the refractive index measured below the gap by 3% on average, while Abbe numbers were about a quarter too high, and absorption near the edge was often only half the measured."}, "notes": ["The onsets share the error of HSE06's gap. In our tests on 150 semiconductors to which it gave 1 to 4 eV, HSE06 missed the measured gap by 0.3 eV on average, and was up to about 1 eV too narrow in ionic ones.", "Coordinates of k are in the reciprocal axes of the conventional cell.", "The remaining notes are on the crystal's structure and ground state.", "The gap in r²SCAN is typically 20 to 30% too narrow, by our tests."], "structure": {"cell": {"a": 3.855, "c": 18.884}, "sites": [["Ca", "3a", 0, 0, 0], ["Mg", "3b", 0, 0, 0.5], ["S", "6c", 0, 0, 0.2431]], "relaxed_in": "r²SCAN", "starting_structure": "a calculated one from the Materials Project"}, "values": {"refractive_index_at_long_wavelengths": 2.19, "electronic_permittivity": 4.8, "refractive_index_at_589_nm": 2.27, "refractive_index_at_589_nm_by_polarisation": {"across c": 2.26, "along c": 2.27}, "birefringence_at_long_wavelengths": 0.006, "birefringence_at_589_nm": 0.008, "abbe_number": 22, "onset_of_direct_absorption_at_1_per_μm_eV": 4.73, "onset_above_band_gap_eV": 0.93, "onset_of_direct_absorption_at_10_per_μm_eV": 4.97, "direct_absorption_at_589_nm_per_μm": 0, "efficiency_of_an_ideal_solar_cell_0.5_μm_thick_by_direct_absorption_percent": 0.0}, "ground_state": {"method": "r²SCAN", "program": "dft", "energy_above_hull_meV_per_atom": 28, "magnetic_order": "none"}, "notes_on_the_results": {"notes": ["Every transition is moved up by 0.49 eV, which makes the least direct gap 4.69 eV, as in HSE06. The band gap in HSE06 is 3.80 eV, and without phonons nothing is absorbed between the two.", "The transition across r²SCAN's least direct gap, at the zone-boundary point k = (0, 0.5, 1), is forbidden or nearly so: its Kane energy 2|p|²/m is under 0.01 eV. The first transition at that point whose mean Kane energy is 1 eV or more lies 0.26 eV higher.", "Up to 12 eV, the mean ε₂, smoothed, has a peak of 11 at 7.0 eV."]}, "run_times": {"this_property": ["HSE06 single point with band energies (4 atoms, 64 k-points, bands at 1 k-point): 6 s on 16 vCPUs (AMD EPYC).", "r²SCAN single point with independent-particle optics, 2 runs (4 atoms, 242 k-points): 5 s (1 k-point for the optics, 14 empty bands) and 66 s (22 empty bands) on 4 vCPUs (AMD EPYC).", "Together these used 6.3 vCPU-minutes."]}}